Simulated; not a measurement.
{"formula": "Sc2RhGa2", "space_group": "C2/m", "property": "plasma frequency and Fermi velocity", "method": {"name": "r²SCAN", "program": "The DFT code and BoltzTraP2 26.3.1", "known_error": "In our tests on 28 metals, its plasma frequencies missed the measured ones by 13% in the median and were mostly too high, most of all in the magnets Fe and FeSn, at 1.7 and 2.6 times the measured."}, "notes": ["BoltzTraP2 interpolated the bands from 884 irreducible k-points. The sums over the Fermi surface are at 300 K, without spin–orbit coupling. The plasma frequency is Drude's, unscreened. All electrons are taken to have one mean free path λ, which isn't calculated. Correlations that make electrons heavier are left out."], "caution": "The crystal's structure or ground state is in some doubt; see the notes after the results.", "structure": {"cell": {"a": 10.345, "b": 3.837, "c": 10.185, "beta": 115.12}, "sites": [["Sc", "4i", 0.003, 0, 0.3251], ["Sc", "4i", 0.189, 0, 0.1225], ["Rh", "4i", 0.2896, 0, 0.668], ["Ga", "4i", 0.3603, 0, 0.449], ["Ga", "4i", 0.467, 0, 0.1074]], "relaxed_in": "r²SCAN", "starting_structure": "a calculated one from the Alexandria database"}, "values": {"plasma_frequency_eV": 3.77, "rms_fermi_velocity_1e5_m_per_s": 4.32, "resistivity_times_mean_free_path_1e-16_ohm_m2": 16.0, "lowest_plasma_frequency_eV": 1.71, "highest_plasma_frequency_eV": 5.73, "resistivity_times_mean_free_path_along_best_axis_1e-16_ohm_m2": 7.2, "resistivity_times_mean_free_path_along_worst_axis_1e-16_ohm_m2": 64.3}, "ground_state": {"method": "r²SCAN", "program": "dft", "energy_above_hull_meV_per_atom": 63, "magnetic_order": "none"}, "notes_on_the_results": {"notes": ["The plasma frequency is 5.73 eV along b, 2.63 at 9° from a and 1.71 at 9° from the normal to the ab plane, with a root mean square of 3.77. On their own k-mesh, these sums have 0.53 states per eV and atom at the Fermi level.", "The resistivity times λ is 7.20 × 10⁻¹⁶ Ω m² along b, 30.2 at 6° from a and 64.3 at 6° from the normal to the ab plane, with a harmonic mean of 16.0.", "The remaining notes are on the crystal's structure and ground state.", "Started from a learned potential's guess instead, DFT relaxes the crystal into another form, with space group C2/m and 18.33 Å³ per atom, which is 3 meV per atom lower."]}, "run_times": {"this_property": ["r²SCAN single point with band energies, 5 runs (10 atoms, 240 k-points): from 11 s (bands at 134 k-points) to 34 s (bands at 884 k-points) on 16 vCPUs (AMD EPYC), summing to 94 s.", "BoltzTraP2, band interpolation and Boltzmann transport, 3 runs (10 atoms, 7 bands): from 4 s (134 irreducible k-points) to 6 s (884 irreducible k-points) on 4 vCPUs (AMD EPYC), summing to 15 s.", "Together these used 26 vCPU-minutes."]}}